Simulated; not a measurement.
{"formula": "MnRu2As", "space_group": "Fm-3m", "property": "optical response and colour of a metal", "method": {"name": "r²SCAN", "program": "dft", "known_error": "In our tests on 21 metals, its reflectance near 633 nm missed the measured one by 4 percentage points in the median, but by 19 to 28 in copper, TiN and AuAl₂, and in an earlier test by 38 in VN."}, "notes": ["The spectrum is that of independent particles, without local fields or spin–orbit coupling. The free electrons' damping isn't calculated, but taken as 0.1 eV. The transitions between bands are smeared by 0.1 eV, and their lifetimes, which would smooth peaks and dips, are left out.", "A reflectance is a flat surface's at normal incidence, and the colour is that of its mirror reflection in daylight. They and ε are means over polarisations. The film is free-standing and has that mean ε, and the sunlight is AM1.5G. The sphere is far smaller than the wavelength, and a value for a range is a mean over photon energy. The dip is the lowest clear local minimum from 390 to 750 nm, and its place is only rough.", "These are the figures of the magnetic order that is given, and can change much with that order. The plasma energy and colour can be far off if the moments are false. Its magnetic order, with its orbitals, has less symmetry than the structure, and so adds to any difference between polarisations. Domains, or warmth, would average that part out.", "The lowest plasmon is taken as the first energy at which ε₁ rises through zero with an ε₂ under 2, or under 5 if that zero is sharp. The strongest peak of energy loss can lie far higher. Over 8 eV ε₁ often grazes zero, so the plasmon can be many eV wide, and another zero could have counted. Its energy hasn't been tested against measurement.", "The remaining notes are on the crystal's structure and ground state.", "r²SCAN can give a metal moments that are too large, or that the real one lacks, and can choose the wrong order."], "caution": "The crystal's structure or ground state is in some doubt; see the notes after the results.", "values": {"unscreened_plasma_energy_of_free_electrons_eV": 4.29, "polarisation_of_plasmon_and_onset": "in the direction in which the crystal conducts best", "lowest_plasmon_eV": 20.71, "interband_onset_eV": null, "reflectance_percent": {"450 nm": 51, "550 nm": 50, "633 nm": 47, "650 nm": 47}, "permittivity_at_633_nm": {"ε1": 11, "ε2": 18}, "dip_in_reflectance": {"wavelength_nm": 630, "reflectance_percent": 47}, "interband_ε2": {"0.5 eV": 21, "0.75 eV": 17, "1 eV": 23, "1.25 eV": 25, "1.5 eV": 27, "2 eV": 18, "3 eV": 23, "5 eV": 9.5}, "colour_CIELAB": {"L*": 76, "a*": -1, "b*": -2, "C*": 2}, "sunlight_absorbed_by_an_opaque_piece_percent": 47, "daylight_through_a_10_nm_film_percent": 20, "width_of_hyperbolic_range_eV": null, "absorption_of_a_small_sphere_in_water_um2_per_um3": {"400 to 700 nm": 8.7, "700 to 1350 nm": 4.4}, "mean_interband_ε2_from_800_to_2500_nm": 22}, "structure": {"cell": {"a": 6.004}, "sites": [["Mn", "4a", 0, 0, 0], ["Ru", "8c", 0.25, 0.25, 0.25], ["As", "4b", 0.5, 0.5, 0.5]], "relaxed_in": "r²SCAN", "starting_structure": "a calculated one from the Alexandria database"}, "ground_state": {"method": "r²SCAN", "program": "dft", "energy_above_hull_meV_per_atom": 74, "magnetic_order": "antiferromagnetic", "kind_of_order_is_decided_in_this_method": false}, "notes_on_the_results": {"notes": ["The free electrons' plasma energy is 4.29 eV (4.6 at 35° from a, 4.6 at 45° from c and 3.5 at 55° from a). The plasmon is given for light polarised in the direction in which the crystal conducts best. That polarisation's ε₁ first rises through zero at 0.83 eV, but with an ε₂ of 25 that is too damped to count as a plasmon. The lowest zero that is sharp, or has little loss, is the plasmon at 20.71 eV.", "Up to 8 eV, the mean ε₂ of the transitions between bands has local peaks of 27 at 1.4 eV and 25 at 3.4 eV. For light polarised in the direction in which the crystal conducts best, the ε₂ of the transitions between bands is already over 1 at 0.3 eV, the lowest energy that is looked at, so no onset is given. A clear window, in which it stays under 1 just above the plasmon, is looked for only where the plasmon lies under 5 eV.", "At 633 nm, depending on the polarisation, the reflectance runs from 46 to 49%, a contrast of 3 points.", "The absorption of a small sphere of it in water has no strong, clear peak between 0.5 and 5 eV, but rises to 56 μm² per μm³ by 5 eV. The sphere's plasmon needs ε₁ near −3.5 and a small ε₂.", "From 0.62 eV to 0.82 eV, ε₁ is negative for one polarisation and positive for another, and that is the widest of several such stretches. But to count as hyperbolic it has to be larger in size than ε₂ in both, and no such range is 0.05 eV wide. Within that stretch it comes nearest at 0.68 eV, where ε is −19 + 27i at 45° from a and 8.8 + 12i at 55° from c.", "The order of its spins splits polarisations that the structure makes alike, so its contrast between polarisations and any hyperbolic range may owe something to that order, and aren't given as values.", "The remaining notes are on the crystal's structure and ground state.", "The magnetic order is undecided, since the lowest states are too close to rank with confidence.", "In its magnetic order, a distortion strains the crystal by up to 0.6% and shifts atoms by up to 0.03 Å, which is averaged out in the structure that is given."]}, "run_times": {"this_property": ["r²SCAN single point with independent-particle optics (8 atoms, 2,048 k-points, 128 bands, k·p interpolation between the k-points, spin-polarised): 95 s on 16 vCPUs (AMD EPYC)."]}}